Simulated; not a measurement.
{"formula": "Mg3N2", "space_group": "Ia-3", "property": "point defect", "of": {"defect": "P on N's site", "site": ["N", "8a", 0, 0, 0]}, "method": {"name": "DD-RSH-CAM supercell at one k-point, with the atoms held where r²SCAN left them after a search in PBEsol, and corrected for its size", "program": "VASP 6.6.1, with our DFT code for the band gap and the permittivities, and pydefect 0.10.1 for the correction", "known_error": "This sort of defect wasn't checked systematically, but donors' levels deeper than 0.1 eV were 0.4 eV from measured ones on average, and anion vacancies' 0.2 eV."}, "notes": ["VASP then ran DD-RSH-CAM on four of the defect's structures and on the perfect cell, with the atoms held. Those are the states that were stable in r²SCAN or might become so, and the hybrid hasn't tested any other charge. The valence-band top is the perfect cell's highest level, moved by r²SCAN's step from its k-point to the true top, and the gap of 3.3 eV is DD-RSH-CAM's by our DFT code. DD-RSH-CAM's share of exact exchange falls from 100% at short range to 20% at long range, which is the inverse of the crystal's electronic permittivity, and is half way between at 0.4 Å.", "Each charge's spin was chosen in PBEsol, at a k-point that splits degenerate levels, so a higher one may be the true one. An electron that might trap itself beside it wasn't sought. Only the nearest neighbours are listed, so longer bonds may be left out.", "The remaining notes are on the crystal's structure and ground state.", "The gap in r²SCAN is typically 20 to 30% too narrow, by our tests."], "values": {"host_band_gap_eV": 3.34, "stable_charges": [2, 1, 0], "transition_levels": [{"charges": "+2/+1", "above_valence_band_eV": 0.35, "below_conduction_band_eV": 3.0}, {"charges": "+1/0", "above_valence_band_eV": 0.93, "below_conduction_band_eV": 2.42}]}, "structure": {"cell": {"a": 9.932}, "sites": [["Mg", "48e", 0.0978, 0.139, 0.6323], ["N", "8a", 0, 0, 0], ["N", "24d", 0.2808, 0, 0.25]], "relaxed_in": "r²SCAN", "starting_structure": "a calculated one from the Materials Project"}, "ground_state": {"method": "r²SCAN", "program": "our DFT code", "energy_above_hull_meV_per_atom": 0, "magnetic_order": "none"}, "notes_on_the_results": {"notes": ["Charges from +2 to −2 were calculated, in a supercell of 80 atoms whose images lie 9.9 Å apart. There, at one mean-value k-point, away from Γ, VASP relaxed 14 defect structures with PBEsol, and then, with r²SCAN, the best at each charge that the defect held. A relaxation stops, often at its first step in the second functional, once it is predicted to gain under 4 meV more in the first or 8 meV in the second, and that gain is counted. One that runs out of steps may have up to 50 meV left. The size correction (after Kumagai and Oba) uses a static permittivity of 9.7. Of two sites it is on the one that is lowest at a charge of 0, by 0.29 eV in PBEsol. Its other charges were started only there, and on another site its levels may differ.", "As the Fermi level rises through the gap, the defect's charge goes from +2 to +1, then 0. (+2/+1) lies 0.35 eV above the valence-band top and 3.00 eV below the conduction-band bottom. (+1/0) lies 0.93 eV above the valence-band top and 2.42 eV below the conduction-band bottom. No negative state was found to be stable in the gap.", "Counting from the valence-band top, the study from r²SCAN's energies, in HSE06's gap of 2.8 eV, has (+2/+1) at 0.29 eV; (+1/0) at 0.71 eV. That puts (+2/+1) 2.47 eV and (+1/0) 2.05 eV below HSE06's conduction-band bottom.", "At a charge of 0, it has 6 Mg at 2.38 Å, where N had 6 Mg at 2.14 Å. At a charge of +1, with one unpaired electron and 76% of the atoms' spin on one P and two N, it has 6 Mg at 2.43 Å, where N had 6 Mg at 2.14 Å. At a charge of +2, with two unpaired electrons, it has 6 Mg at 2.45 Å, where N had 6 Mg at 2.14 Å."]}, "run_times": {"this_property": ["Our DFT code, r²SCAN DFPT permittivity and Born charges with their ground state (40 atoms, 32 k-points, 32-point k-mesh for the density and further k-points of its own for the field's response): 37 s on 16 vCPUs (AMD EPYC).", "Our DFT code, RPA@r²SCAN dielectric matrix at one q-point with its ground state (40 atoms, 1 k-point, 2,043 empty bands, 150 eV screening cutoff): 60 s on 16 vCPUs (AMD EPYC).", "Our DFT code, DD-RSH-CAM single point (40 atoms, 3×3×3 k-mesh): 71 s on 16 vCPUs (AMD EPYC).", "Our DFT code, DD-RSH-CAM's screened stand-in single point with band energies (40 atoms, 3×3×3 k-mesh, bands at 1 k-point): 87 s on 16 vCPUs (AMD EPYC).", "Our DFT code, r²SCAN single point (40 atoms, 3×3×3 k-mesh): 6 s on 4 vCPUs (Intel Xeon).", "Our DFT code, HSE06 single point with band energies (40 atoms, 3×3×3 k-mesh, bands at 1 k-point): 51 s on 16 vCPUs (AMD EPYC).", "Our DFT code, r²SCAN single point with band energies (40 atoms, 32 k-points, bands at 4 k-points): 11 s on 4 vCPUs (Intel Xeon).", "Our DFT code, r²SCAN DFPT Γ-point phonons, permittivity and Born charges with their ground state (40 atoms, 32 k-points, 32-point k-mesh for the density and further k-points of its own for the field's response): 98 s on 16 vCPUs (AMD EPYC).", "pydefect, finite-size charge corrections, 21 runs: 2 to 8 s each on 4 vCPUs, summing to 67 s.", "Its runs, timed or not, include those on the perfect crystal, and the semilocal search for the defect's structures."]}}